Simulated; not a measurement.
{"formula": "La2Zn2O5", "space_group": "Pnma", "property": "band gap", "method": {"name": "HSE06, without phonons or spin–orbit coupling, but for the values that name the coupling", "program": "dft", "known_error": "In our tests on 31 oxides and halides of Zn, Cd, Ga, In, Ge, Sn or Sb, HSE06's gap was nearly always narrower than the measured one, by 0.55 eV on average."}, "structure": {"cell": {"a": 5.545, "b": 15.868, "c": 5.682}, "sites": [["La", "8d", 0.0288, 0.1133, 0.4882], ["Zn", "4a", 0, 0, 0], ["Zn", "4c", 0.0439, 0.25, 0.9487], ["O", "4c", 0.399, 0.25, 0.8775], ["O", "8d", 0.0353, 0.6415, 0.9189], ["O", "8d", 0.2143, 0.5174, 0.2878]], "relaxed_in": "r²SCAN", "starting_structure": "a calculated one from the Alexandria database"}, "values": {"band_gap_eV": 3.4, "gap_type": "direct", "valence_top_at": "Γ", "conduction_bottom_at": "Γ", "least_direct_gap_eV": 3.4, "band_gap_with_spin_orbit_eV": 3.4}, "ground_state": {"method": "r²SCAN", "program": "dft", "energy_above_hull_meV_per_atom": 52, "band_gap_eV": 2.27, "magnetic_order": "none"}, "notes_on_the_results": {"notes": ["Spin–orbit coupling doesn't change the gap in r²SCAN on this structure, and so is taken not to change HSE06's."]}, "run_times": {"this_property": ["HSE06 single point with band energies (36 atoms, 18 k-points, bands at 1 k-point): 28 s on 16 vCPUs (Intel Xeon 6975P-C).", "r²SCAN+SOC single point with band energies (36 atoms, 18 k-points, with a search for the band edges over many further k-points): 57 s on 16 vCPUs (AMD EPYC).", "Together these used 23 vCPU-minutes.", "Of these, the runs added for a study of the band edges with spin–orbit coupling (methods run: r²SCAN+SOC) used 15 vCPU-minutes.", "A calculation may also rest on runs that weren't added for it."]}}